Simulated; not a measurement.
{"formula": "TiW", "space_group": "Fd-3m", "property": "phonon-limited electrical resistivity", "method": {"name": "An attempt at harmonic phonons and their coupling to the electrons by linear response in r²SCAN, without spin–orbit coupling, and then at the Boltzmann equation, whose result our own script scales to the converged plasma energy", "program": "dft", "known_error": "In our tests it gave 0.35 to 1.6 times the measured resistivities of 37 compounds, and typically 0.85 times."}, "notes": ["The resistivity is the ordered model's. Scattering by disorder is left out, and can far outweigh the phonons', so the disordered alloy's may be many times higher.", "Spin fluctuations are left out, and if they are strong here they would add to the resistivity. Spin–orbit coupling is left out, which may matter with W.", "The remaining notes are on the crystal's structure and ground state.", "r²SCAN can give a metal moments that are too large, or that the real one lacks, and can choose the wrong order."], "caution": "Some of these results are doubtful; see the notes after them.", "structure": {"origin_choice": 2, "cell": {"a": 6.366}, "sites": [["Ti", "8a", 0.125, 0.125, 0.125], ["W", "8b", 0.375, 0.375, 0.375]], "relaxed_in": "r²SCAN", "starting_structure": "an ordered model of a disordered alloy, made by putting other elements into a structure from the Materials Project or the Crystallography Open Database and relaxing it with the learned potential PET-OMat"}, "values": {"resistivity_300K_microohm_cm": null}, "ground_state": {"method": "r²SCAN", "program": "dft", "energy_above_hull_meV_per_atom": 36, "magnetic_order": "ferromagnetic"}, "notes_on_the_results": {"notes": ["No value is given. The ground state has moments, which a run in PBEsol didn't keep, and this calculation is of the crystal without them.", "The run's numbers follow all the same. They may be far off.", "The DFT code relaxed the crystal again in r²SCAN, where its volume is 0.5% smaller. Linear response gave its harmonic phonons and their coupling to the electrons, on a mesh that stands for a supercell 13 Å wide. The electrons' smearing of 0.4 eV, with which the phonons were calculated, can hide a weak charge-density wave.", "By the Boltzmann equation, phonons give a perfect crystal 20.9 μΩ cm at 300 K.", "Carriers, in r²SCAN: a plasma energy of 6.89 eV, 1.35 states per eV per atom at the Fermi level, and a root mean square speed of 0.46 × 10⁶ m/s.", "Scattering: λ = 0.82, and λ_tr = 0.88 with each collision counted by how much it turns the current. Half of λ_tr comes from phonons under 17.3 meV. The lifetime, by Drude's formula, is 4.92 fs.", "In μΩ cm, the resistivity is 1207 λ_tr over the square of the plasma energy in eV, times 0.95 for how fully 300 K excites the phonons, and times 0.99 for the rest: the current favours the states that scatter least, and the bands change within kT of the Fermi level. With only the temperature and the phonons' excitation changed, as in Ziman's formula, it rises by 0.367% per K at 300 K, and falls to 3 μΩ cm at 77 K, where that formula errs high. Half of the resistivity at 77 K comes from phonons under 15.7 meV.", "The mean free path, weighted by the current, is 2.58 nm. That is so short that a real crystal's resistivity would begin to saturate, below this value. A square wire 8 nm wide along an edge of the cubic cell would have 27.1 μΩ cm, if its walls scatter every electron diffusely. Wires in other directions may differ: in our two tests on cubic metals, they gave up to 7% more in NiAl, and about twice as much in ReO₃.", "By Drude's formula, the resistivity is scaled from the plasma energy on the Fermi surface's mesh to the converged one. The mean free path isn't scaled, and its change with the mesh isn't given. With an eighth of the points on the mesh for the Fermi surface, the resistivity comes out within 1%, and the wire's differs by 1%. The full mesh's density of states is within 3% of the converged one. The phonons' own mesh wasn't refined. The phonons were calculated directly at none of the wavevectors that would double the primitive cell, so an instability there could be missed."]}, "run_times": {"this_property": ["r²SCAN single point (4 atoms, 5×5×5 k-mesh): 5 s on 4 vCPUs (AMD EPYC).", "r²SCAN relaxation, 2 runs (4 atoms, 4 steps): 4 s (8×8×8 k-mesh) and 8 s (15×15×15 k-mesh) on 4 vCPUs (AMD EPYC).", "r²SCAN DFPT electron–phonon coupling with its ground state, Boltzmann resistivity and Eliashberg equations (4 atoms, 9×9×9 k-mesh, 3×3×3 q-mesh, 22×22×22 fine k- and q-mesh): 9.8 min on 16 vCPUs (AMD EPYC).", "Together these used 2.6 vCPU-hours."]}}